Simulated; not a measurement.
{"formula": "TlTmIn2Cl6", "space_group": "R-3", "property": "refractive index and optical absorption", "method": {"name": "r²SCAN+rVV10 by independent particles, moved to HSE06's gap, without excitons, local fields, phonons or spin–orbit coupling", "program": "our DFT code", "known_error": "We have no test with 4f electrons held in the core, and in our tests on 54 other crystals with direct gaps over 1.2 eV, it missed the refractive index measured below the gap by 3% on average."}, "notes": ["If p, d or f levels of Tl form a band edge, spin–orbit coupling mixes them, which can brighten a weak or forbidden transition, though not one that parity forbids, and can shrink the spread between polarisations. The 4f electrons of Tm are held in the core, so every transition from or to them is missing, and the real crystal can absorb light below these onsets.", "The onsets share the error of HSE06's gap. In our tests on six semiconductors with 4f electrons in the core, HSE06's gap was narrower than the measured one, mostly an edge of absorption, by 0.35 eV on average and by up to 0.6.", "In our tests on five halides of Tl or Pb, HSE06's gap with the coupling was 0.4 to 1.0 eV narrower than the measured one.", "Coordinates of k are in the reciprocal axes of the conventional cell.", "The remaining notes are on the crystal's structure and ground state.", "Tm is calculated as trivalent, with its 4f electrons held in the core, so their moment and levels are left out. Its PAW file is pslibrary's, regenerated with an added f projector that was set by agreement with VASP.", "Tm's empty 4f level may really lie below the conduction band, and narrow the gap.", "The gap in r²SCAN+rVV10 is usually too narrow, unless a real 4f level lies inside it.", "The ground state's values with spin–orbit coupling are our DFT code's without it, plus the changes that VASP finds in r²SCAN, since our DFT code can't add it with our PAW files that hold 4f electrons in the core."], "caution": "Some of these results are doubtful; see the notes after them.", "structure": {"cell": {"a": 8.135, "c": 16.157}, "sites": [["Tl", "3a", 0, 0, 0], ["Tm", "3b", 0, 0, 0.5], ["In", "6c", 0, 0, 0.2612], ["Cl", "18f", 0.0311, 0.2687, 0.5954]], "relaxed_in": "r²SCAN+rVV10", "starting_structure": "a calculated one from the Alexandria database"}, "values": {"refractive_index_at_long_wavelengths": 1.97, "electronic_permittivity": 3.89, "refractive_index_at_589_nm": 2.05, "refractive_index_at_589_nm_by_polarisation": {"across c": 2.03, "along c": 2.07}, "birefringence_at_long_wavelengths": 0.019, "birefringence_at_589_nm": 0.035, "abbe_number": 18, "onset_of_direct_absorption_at_1_per_μm_eV": 3.77, "onset_above_band_gap_eV": 0.13, "onset_of_direct_absorption_at_10_per_μm_eV": 4.25, "direct_absorption_at_589_nm_per_μm": 0, "efficiency_of_an_ideal_solar_cell_0.5_μm_thick_by_direct_absorption_percent": 0.4}, "ground_state": {"method": "r²SCAN+rVV10", "program": "our DFT code", "energy_above_hull_meV_per_atom": 32, "magnetic_order_without_4f_moments": "none"}, "notes_on_the_results": {"notes": ["Every transition is moved up by 0.48 eV, which makes the least direct gap 3.64 eV, as in HSE06. That is also its band gap, to within 0.02 eV.", "The transition across r²SCAN+rVV10's least direct gap, at the zone-boundary point k = (0, 0, 1.5), is forbidden or nearly so: its Kane energy 2|p|²/m is under 0.01 eV. The first transition at that point whose mean Kane energy is 1 eV or more lies 0.16 eV higher.", "Some polarisation reaches 1 per μm at 3.73 eV, and at 3.81 eV all of them do, a spread of 0.08 eV. By axis, it is first reached at 3.81 eV across c and 3.73 eV along c.", "Up to 11 eV, the mean ε₂, smoothed by 0.1 eV, has a peak of 6.3 at 6.9 eV.", "Spin–orbit coupling, which is left out, narrows the least direct gap by an estimated 0.08 eV, and may move the onsets by as much.", "The remaining notes are on the crystal's structure and ground state.", "The crystal's relaxation moved far from the starting structure.", "The crystal's relaxation began in space group R3 with 10 atoms in the primitive cell, and ended within 0.03 Å of the higher symmetry of space group R-3."]}, "run_times": {"this_property": ["Our DFT code, HSE06 single point with band energies (10 atoms, 3×3×3 k-mesh, bands at 3 k-points): 53 s on 16 vCPUs (Intel Xeon).", "Our DFT code, r²SCAN+rVV10 single point with independent-particle optics (10 atoms, 4×4×4 k-mesh, 106 bands, k·p interpolation between the k-points): 34 s on 4 vCPUs (AMD EPYC).", "Our DFT code, r²SCAN+rVV10 single point with independent-particle optics (10 atoms, 4×4×4 k-mesh, 1 k-point for the optics, 28 empty bands): 32 s on 4 vCPUs (AMD EPYC).", "Together these used 19 vCPU-minutes."]}}